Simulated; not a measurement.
{"formula": "Ta5Nb2V", "space_group": "Pbam", "property": "electric field gradients and quadrupole couplings", "method": {"name": "r²SCAN", "program": "dft", "known_error": "In our tests on 74 crystals, none a known magnet or with a U, 83 quadrupole couplings lay typically 10% from the measured ones, but small ones can be far off, and in four salts with nearly degenerate d orbitals Fe's Mössbauer splittings were mostly 1.6 to 3 times too large."}, "notes": ["Spin–orbit coupling is left out, which can move the gradients at and beside Ta. In our tests it moved some heavy elements' by next to nothing, and Bi's in Bi₂Se₃ by over half.", "The gradients are those of the magnetic state, whose order, uneven filling of the orbitals or slight distortion can give a site a gradient or an asymmetry that the structure's symmetry forbids.", "The remaining notes are on the crystal's structure and ground state.", "A non-collinear magnetic order, of which none was calculated, may be lower.", "r²SCAN can give a metal moments that are too large, or that the real one lacks, and can choose the wrong order."], "caution": "Some of these results are doubtful; see the notes after them.", "values": {"sites": null}, "structure": {"cell": {"a": 6.559, "b": 13.116, "c": 3.283}, "sites": [["Ta", "2a", 0, 0, 0], ["Ta", "4g", 0.005, 0.25, 0], ["Ta", "4h", 0.2422, 0.6227, 0.5], ["Nb", "4h", 0.2497, 0.3763, 0.5], ["V", "2c", 0, 0.5, 0]], "relaxed_in": "r²SCAN", "starting_structure": "a calculated one from the Alexandria database"}, "ground_state": {"method": "r²SCAN", "program": "dft", "energy_above_hull_meV_per_atom": 47, "magnetic_order": "antiferromagnetic"}, "notes_on_the_results": {"notes": ["The gradients are for atoms at rest. Vzz is the tensor's principal value of largest size, in 10²¹ V/m², and η its asymmetry. C_Q is the size of eQVzz/h, for ⁹³Nb, which has spin 9/2 and Q = −320 mb (Stone, IAEA, INDC(NDS)-0833, 2021). A site's number counts its element's sites in the structure's order. None is given as a value, since a gradient at Nb didn't settle.", "The gradient at Nb didn't settle, since its Vzz of about −0.60 changes by 0.19 on a coarser mesh of k-points.", "Vzz at other sites: Ta1 +5.03, Ta2 +3.31, Ta3 +4.99, V +0.60.", "At another element's site that isn't called unsure, a coarser mesh of k-points may change the gradient by up to a quarter, or by 0.04 × 10²¹ V/m² where it is small."]}, "run_times": {"this_property": ["r²SCAN single point with electric field gradients, 2 runs (32 atoms, spin-polarised): 51 s (120 k-points) and 2.6 min (180 k-points) on 16 vCPUs."]}}